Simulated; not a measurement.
{"formula": "TlHg2AlCl4", "space_group": "P1", "property": "spin–orbit splittings at the band edges", "method": {"name": "r²SCAN with spin–orbit coupling", "program": "dft", "known_error": "In our tests on 11 semiconductors with no atom heavier than tellurium, r²SCAN's split-off energies were typically 5% under the measured ones (in Carrier and Wei, arXiv:cond-mat/0403409), while its gaps are usually too narrow, and its spin splittings have had only one test against measurement (Sakano et al., arXiv:1205.3005)."}, "notes": ["The bands, and so the gap, were made self-consistent with spin–orbit coupling, with no atom moved.", "Coordinates of k are in the reciprocal axes of the conventional cell.", "The remaining notes are on the crystal's structure and ground state.", "Without spin–orbit coupling, the gap in r²SCAN+rVV10 of a halide of Tl or Pb is typically about 10% too narrow.", "With spin–orbit coupling a gap in r²SCAN+rVV10 is usually too narrow, so it needn't be nearer the real one than the gap without."], "caution": "The crystal's structure or ground state is in some doubt; see the notes after the results.", "values": {"r²SCAN_gap_without_the_coupling_eV": 2.01, "r²SCAN_gap_with_the_coupling_eV": 1.73, "valence_top_at": "zone-boundary point k = (0, 0.5, 0)", "conduction_bottom_at": "near k = (0.2, 0.25, 0.31)", "valence_spin_splitting_meV": 0, "valence_spin_splitting_coefficient_α_eV_Å": 0.09, "conduction_spin_splitting_meV": 180}, "structure": {"cell": {"a": 5.91, "b": 6.507, "c": 6.348, "alpha": 96.42, "beta": 95.95, "gamma": 108.6}, "sites": [["Tl", "1a", 0, 0, 0], ["Hg", "1a", 0.3062, 0.509, 0.1478], ["Hg", "1a", 0.8594, 0.6277, 0.3089], ["Al", "1a", 0.4838, 0.1145, 0.5719], ["Cl", "1a", 0.5595, 0.0733, 0.2469], ["Cl", "1a", 0.449, -0.1825, 0.7024], ["Cl", "1a", 0.7521, 0.3849, 0.7746], ["Cl", "1a", 1.1479, 0.1777, 0.5518]], "relaxed_in": "r²SCAN+rVV10", "starting_structure": "a calculated one from the Alexandria database"}, "ground_state": {"method": "r²SCAN+rVV10", "program": "dft", "energy_above_hull_meV_per_atom": 74, "magnetic_order": "none"}, "notes_on_the_results": {"notes": ["Without the coupling, neither edge is a threefold level that lies clear of the other bands, so no split-off energy is given.", "Spins at the valence edge: the band's two branches lie within 1 meV of each other. Near the zone-boundary point k = (0, 0.5, 0) they part by 2αk, with a linear coefficient α of 0.09 eV Å roughly along [2 3 0] and next to nothing across it. The spins keep mostly to one axis, roughly along [3 −1 0]. Their component along it makes up 97% of their squared length, with each direction of k weighted by its splitting squared. Rashba's pattern makes up 35% of the spins' squared length, with the same weights.", "Spins at the conduction edge: the band's two branches lie 176 meV apart, with their spins roughly along [3 1 0]. The edge is a valley away from the k-points at which time reversal makes them meet, so it has no linear coefficient. Of such points the band comes nearest to the edge at the zone-boundary point k = (0.5, 0, 0), 189 meV higher, near which its branches part by 2αk, with α of 0.86 eV Å roughly along [2 3 2], 0.14 along [2 −2 3], and next to nothing at right angles to both.", "The remaining notes are on the crystal's structure and ground state.", "The crystal's relaxation moved far from the starting structure."]}, "run_times": {"this_property": ["r²SCAN single point (8 atoms, 48 k-points): 8 s on 4 vCPUs (AMD EPYC).", "r²SCAN single point (8 atoms, 180 k-points): 8 s on 16 vCPUs (Intel Xeon).", "r²SCAN single point with band energies (8 atoms, 48 k-points, bands at 180 k-points): 23 s on 16 vCPUs (Intel Xeon).", "r²SCAN single point with band energies, 4 runs (8 atoms, 48 k-points): from 7 s (bands at 15 k-points) to 14 s (bands at 66 k-points) on 4 vCPUs (AMD EPYC), summing to 41 s.", "r²SCAN+SOC single point with band energies (8 atoms, 48 k-points, with a search for the band edges over many further k-points): 52 s on 16 vCPUs (Intel Xeon).", "Together these used 25 vCPU-minutes."]}}